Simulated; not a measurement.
{"formula": "CaZnGe", "space_group": "P6_3/mmc", "property": "phonon-limited electrical resistivity", "method": {"name": "An attempt at harmonic phonons and their coupling to the electrons by linear response in r²SCAN, without spin–orbit coupling, and then at the Boltzmann equation, whose result our own script scales to the converged plasma energy", "program": "dft"}, "notes": ["The DFT code relaxed the crystal again in r²SCAN, where its volume is the same. Linear response gave its harmonic phonons and their coupling to the electrons, on a mesh that stands for a supercell 13 Å wide. The electrons' smearing of 0.4 eV, with which the phonons were calculated, can hide a weak charge-density wave. For the sums over the Fermi surface, the phonons and their coupling were interpolated onto a much denser mesh."], "caution": "Some of these results are doubtful; see the notes after them.", "structure": {"cell": {"a": 4.256, "c": 8.267}, "sites": [["Ca", "2a", 0, 0, 0], ["Zn", "2c", "1/3", "2/3", 0.25], ["Ge", "2d", "1/3", "2/3", 0.75]], "relaxed_in": "r²SCAN", "starting_structure": "a calculated one from the Materials Project"}, "values": {"resistivity_300K_microohm_cm": null}, "ground_state": {"method": "r²SCAN", "program": "dft", "energy_above_hull_meV_per_atom": 0, "magnetic_order": "none"}, "notes_on_the_results": {"notes": ["No value is given. It is a semimetal or a poor metal, with a plasma energy of 1.2 eV in r²SCAN, whose few carriers depend too much on the functional and the mesh.", "The run's numbers follow all the same. They may be far off.", "By the Boltzmann equation, phonons give a perfect crystal 89.9 μΩ cm at 300 K, as the inverse of its mean conductivity. It is 71.6 in the plane of a and b, and 184 along c.", "Carriers, in r²SCAN: a plasma energy of 1.17 eV, 0.12 states per eV per atom at the Fermi level, and a root mean square speed of 0.31 × 10⁶ m/s. The plasma energy is a root mean square over directions. It is 1.28 in the plane of a and b, and 0.925 along c.", "Scattering: λ = 0.13, and λ_tr = 0.21 with each collision counted by how much it turns the current. Half of λ_tr comes from phonons under 11.6 meV. The lifetime, by Drude's formula, is 39.7 fs.", "In μΩ cm, the resistivity is 1207 λ_tr over the square of the plasma energy in eV, times 0.97 for how fully 300 K excites the phonons, and times 0.50 for the rest: the current favours the states that scatter least, and the bands change within kT of the Fermi level. With only the temperature and the phonons' excitation changed, as in Ziman's formula, it rises by 0.353% per K at 300 K, and falls to 16.5 μΩ cm at 77 K, where that formula errs high. Half of the resistivity at 77 K comes from phonons under 11.2 meV.", "The mean free path, weighted by the current, is 40.2 nm. A square wire 8 nm wide along a, the best of three directions at right angles, would have 260 μΩ cm, if its walls scatter every electron diffusely. Wires in other directions may differ: in our two tests on cubic metals, they gave up to 7% more in NiAl, and about twice as much in ReO₃.", "By Drude's formula, the resistivity is scaled from the plasma energy on the Fermi surface's mesh to the converged one. The mean free path isn't scaled, and its change with the mesh isn't given. With an eighth of the points on the mesh for the Fermi surface, the resistivity comes out within 1%, and the wire's differs by 1%. The density of states on the mesh for the Fermi surface is 3% above the converged one, so λ is probably about as much too high. The figure that is given for the states at the Fermi level is the converged one, and not the mesh's. The phonons' own mesh wasn't refined. At q = (0.5, 0, 0) and q = (0.5, 0, 0.5) in the reciprocal axes of the cell that is given, where a distortion would double the primitive cell, the phonons are merely interpolated, so an instability there could be missed.", "The remaining notes are on the crystal's structure and ground state.", "Learned potentials relaxed some other structures of this formula and put them higher, and DFT didn't calculate them, so one may still be lower."], "on_the_method": {"known_error": "In our tests it gave 0.35 to 1.6 times the measured resistivities of 37 compounds, and typically 0.85 times. Those runs had passed the checks that this one failed."}}, "run_times": {"this_property": ["r²SCAN single point, 2 runs (6 atoms): 5 s (81 k-points) and 11 s (864 k-points) on 4 vCPUs (Intel Xeon).", "r²SCAN relaxation (6 atoms, 405 k-points, 2 steps): 10 s on 4 vCPUs (Intel Xeon).", "r²SCAN DFPT electron–phonon coupling with its ground state, Boltzmann resistivity and Eliashberg equations (6 atoms, 486 k-points, 18-point q-mesh, 9,216-point fine k- and q-mesh): 16 min on 60 vCPUs (Intel Xeon).", "Together these used 16 vCPU-hours."]}}